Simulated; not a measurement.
{"fragment": "CH3CH2CH2", "formula": "C3H7", "face": "NbSi₂(10-12)", "about": "Part of a network of reactions for the thermal atomic layer deposition of NbSi2 on itself. The slab was cut from the crystal at rev-vdW-DF2's lattice (a = 4.810, c = 6.607 Å), and is 7.6 Å thick, with its lowest 52% of atoms held and Si outermost. In rev-vdW-DF2 it had the lowest surface energy, by only 1 to 3%, of 24 endings of 6 low-index faces that aren't polar, each in its smallest cell, at chemical potentials midway between those of the film's equilibria with its two neighbouring solids. In rev-vdW-DF2's tests of this slab with Cl, CO and an adatom, a finer k-mesh than the energies' moved an energy of adsorption by up to 0.006 eV (0.5%), a wider cell (where the site was the same) by 0.01 eV (1.0%), and more held layers by 0.03 eV (2.5%), where the percentages are of those energies' mean size.", "method": "Plane-wave PAW DFT. rev-vdW-DF2 made the structures and vibrations, from starts that learned potentials proposed, and r²SCAN+rVV10, optB88-vdW and RPBE are single points on those structures. optB88-vdW is close kin to rev-vdW-DF2, so their agreement shows little, and RPBE has no dispersion, so it binds large fragments too weakly. A star marks what is adsorbed. Each fragment is alone in its cell on a clean face, where a film that grows is crowded and rough. Energies are electronic, with no zero-point energy unless they say so. The slab is Nb27Si60, with its lowest 45 atoms held, in a cell of 1.53 nm² by 25 Å, with a dipole correction. Its k-mesh is 2×2 shifted for structures and 3×3 shifted for energies, which are extrapolated from a Gaussian smearing of 0.2 eV. Each energy had a search for lower electronic states. rev-vdW-DF2's also tested for a magnet, and the other methods have spin only where it found one. Free molecules and solids were relaxed in rev-vdW-DF2 too, in cells and meshes of their own, and each method has one cutoff for them and the slab. Atoms count as bonded within 1.22 times the sum of their covalent radii plus 0.1 Å, and hollows of different stacking aren't told apart. Wavenumbers are with the slab held still, so by the reduced mass the stretch of a bond to one of its atoms is too low, by up to about half where that atom is much the lighter.", "search": "The learned potential PET-MAD relaxed 112 starts, which were made by docking it at random sites. It then tried 64 changes to the lowest. Another learned potential relaxed 144 more starts. DFT relaxed 5 of the proposed structures.", "known_errors": ["Against 9 binding energies of H, O and small molecules on Ru, Rh and Ir, derived from measurements, the mean absolute error was 0.33 eV (29% of the mean size) in rev-vdW-DF2, 0.49 (43%) in r²SCAN+rVV10, 0.33 (29%) in optB88-vdW and 0.29 (25%) in RPBE. In rev-vdW-DF2, all of them were too strong. RPBE's error is mostly that of NH₃ and two alkanes, which it binds too weakly or not at all. In rev-vdW-DF2, 7 differences between them of over 0.2 eV (0.61 on average) were 25% off, and 100% had the right sign. So rev-vdW-DF2 missed our pass mark (0.2 eV and 25%, with differences under 50% off and 85% right in sign). Trends between faces are barely tested. No measured case had a halogen, a precursor or a large ligand, or was on Mo or a compound.", "A random 75 early fragments were searched again, about three times as hard and from another seed. In rev-vdW-DF2 that found a state over 0.1 eV lower (3% of a mean formation energy) in 6 of them, by at most 0.8 eV. The larger ones among them had had about 50 to 65 starts on PET-MAD, where later ones have 112."], "formation_energy_eV": {"reaction": "3 CH4(g) → CH3CH2CH2* + 2.5 H2(g)", "rev-vdW-DF2": 1.07, "r²SCAN+rVV10": 1.17, "optB88-vdW": 1.07, "RPBE": 2.01, "range": "0.94 eV, 71% of their mean size (0.10 eV without RPBE)", "signs": "agree"}, "in_rev-vdW-DF2": {"bonded": "C to 1 Nb and 1 Si; H to 1 Nb", "bonds_to_the_slab_Å": {"C1–Si(s)": [1.93], "C1–Nb(s)": [2.69], "H3–Nb(s)": [2.14]}, "own_bonds_Å": {"C1–C4": 1.54, "C4–C7": 1.53}, "bader_charge_e": -0.65, "bader_charges_e": {"C1": -0.7, "C4": 0.06, "C7": 0.03}, "work_function_eV": {"clean": 4.98, "with_it": 4.59}, "d_band_centre_of_the_bonded_atoms_when_clean_eV": 0.64, "largest_move_of_a_slab_atom_Å": 0.11, "wavenumbers_cm-1": "45 53 119 203 225 265 291 568 621 765 872 970 1021 1038 1164 1203 1267 1313 1362 1397 1425 1446 1449 2527 2922 2938 2944 2960 3000 3012", "poses_and_their_eV_above_it_on_the_structures_mesh": [["C to 1 Nb and 1 Si; H to 1 Nb", 0.0], ["C to 1 Si; H to 1 Nb", 0.08], ["C to 1 Si", 0.14]], "structure_Å": "C1 0.00 0.00 1.50; H2 -0.66 0.77 1.93; H3 0.96 0.59 1.36; C4 0.33 -1.10 2.52; H5 -0.62 -1.54 2.89; H6 0.87 -1.92 2.02; C7 1.16 -0.57 3.69; H8 0.62 0.23 4.22; H9 2.12 -0.17 3.34; H10 1.37 -1.37 4.42; Nb(s) 1.42 0.50 -0.73; Si(s) -0.94 -0.72 -0.02"}, "run_times": ["a search for a fragment's poses with the learned potential PET-MAD (97 atoms): 454 s on 16 vCPUs (AMD EPYC).", "relaxations with a learned potential, and not DFT (97 atoms): 22 s on one shared H100.", "rev-vdW-DF2 relaxation of a slab, 6 runs (87 to 97 atoms): 33 to 388 s each on 16 vCPUs (AMD EPYC, Intel Xeon).", "rev-vdW-DF2 single point on a slab, with a search for lower electronic states, 3 runs (87 to 97 atoms): 16 to 208 s each on 16 vCPUs (AMD EPYC).", "r²SCAN+rVV10 single point on a slab, with a search for lower electronic states, 2 runs (87 to 97 atoms): 89 to 136 s each on 16 vCPUs (AMD EPYC).", "optB88-vdW single point on a slab, with a search for lower electronic states, 2 runs (87 to 97 atoms): 45 to 48 s each on 16 vCPUs (AMD EPYC).", "RPBE single point on a slab, with a search for lower electronic states, 2 runs (87 to 97 atoms): 24 to 95 s each on 16 vCPUs (AMD EPYC, Intel Xeon).", "rev-vdW-DF2 force constants of an adsorbate by finite differences in the DFT code, 2 runs (97 atoms): 1,037 to 1,040 s each on 16 vCPUs (Intel Xeon)."]}